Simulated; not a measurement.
{"formula": "MgSi", "space_group": "P2_1/m", "property": "orbital make-up of the electronic states", "method": {"name": "r²SCAN, with Löwdin's projections of the states", "program": "our DFT code", "known_error": "In our tests on 61 crystals, our DFT code and VASP agreed within 0.05 eV on a centre and 1 point on a share nine times in ten, but another choice of orbitals often changes a share by 10 to 60% of itself, and typically moves a centre by 0.1 eV, or by 0.3 for an early metal's d and 0.7 for a metal's p."}, "notes": ["Our DFT code projects the states on free atoms' orbitals, made orthogonal by Löwdin's method, and our own script averages over energy, so counts and shares are approximate.", "A shell's centre is the mean energy of the middle 80% of its filled states, over all its element's atoms, and its marks are the means around their 10% and 90% points. Its count includes its share of the bonds, so a formally empty shell has one too.", "Energies are from the Fermi level, and states are counted down to −17 eV. A shell may have gaps between its marks, so its centre is a mean and needn't be a level. Weight in a distant band can pull a mark far out, and the centre too.", "Densities of states are of both spins, and are converged to about 5%, except beside narrow peaks and in dips. Those at the Fermi level are averaged over about 0.1 eV, so beside a steep edge they take in its tail."], "caution": "Some of these results are doubtful; see the notes after them.", "values": {"filled_shells": {"Si 3p": {"electrons_per_atom": 3.7, "centre_eV": -3.6, "lower_mark_eV": -7.6, "upper_mark_eV": -1.1}}, "states_at_the_fermi_level_per_eV_per_atom": 0.21, "mean_states_per_eV_per_atom_in_ranges_from_the_fermi_level": {"−1.5 to 0 eV": 0.25, "−0.3 to 0 eV": 0.19, "0 to 0.3 eV": 0.23, "0 to 1.5 eV": 0.32}, "shares_at_the_fermi_level_percent": {"Si 3p": 56, "the rest": 44}, "states_at_the_fermi_level_per_eV_per_atom_of_its_element": {"Si 3p": 0.24}}, "structure": {"cell": {"a": 5.167, "b": 3.609, "c": 12.274, "beta": 97.36}, "sites": [["Mg", "2e", 0.0384, 0.25, 0.2777], ["Mg", "2e", 0.2524, 0.25, 0.9437], ["Mg", "2e", 0.425, 0.25, 0.6111], ["Si", "2e", 0.5209, 0.25, 0.2092], ["Si", "2e", 0.7336, 0.25, 0.8738], ["Si", "2e", 0.8959, 0.25, 0.5389]], "relaxed_in": "r²SCAN", "starting_structure": "a calculated one from the Open Quantum Materials Database"}, "ground_state": {"method": "r²SCAN", "program": "our DFT code", "energy_above_hull_meV_per_atom": 120, "magnetic_order": "none"}, "notes_on_the_results": {"notes": ["Within 1.5 eV of the Fermi level the density of states, per eV and atom and averaged over about 0.1 eV, is highest (0.40) at the upper end of that range. Within 1.5 eV of the Fermi level it is lowest (0.17) at −0.35 eV.", "The rest of the states lies in shells that aren't named, such as most elements' outer s, or in no orbital, as between the atoms. At the Fermi level it is so large that the named shells are a poor description. Most metals' empty p shells aren't projected on, so their neighbours' counts and shares take in part of that weight."]}, "run_times": {"this_property": ["Our DFT code, r²SCAN single point with density of states (12 atoms, 210 k-points, 1,404-point k-mesh for the density of states): 34 s on 16 vCPUs (AMD EPYC)."]}}